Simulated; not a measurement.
{"title": "F• breaking the Si–Si back bond of (*Si)₂SiF₂, on Si(111), with one H on each top Si atom (after 1 HF)", "sort": "a radical's attack on a back bond", "process": "chemical etching, by neutral molecules or atoms in a vacuum, with no ions, light or solvent", "equation": "(*Si)₂SiF₂ + F(g) → (*Si)SiF₃ + *Si•", "notation": "A star marks an atom that is bound to the rest of the solid, a dot a dangling bond, and (g) one molecule or atom in the gas.", "surface": "Si(111), with one H on each top Si atom. On the reacting Si atom, F took the place of H. The surface had already been through (*Si)₃SiF + HF(g) → (*Si)₂SiF₂ + *SiH. Each earlier step gave the lowest such product that a search found, whatever its barrier.", "molecules": ["F, fluorine atom"], "series": [{"series": "A radical breaks one of a surface atom's bonds (the etchant: F; the atom's end groups: F₂; the atom's bonds to the solid: 2; the atom that the radical attacks: the reacting one; the earlier steps: 1 × HF; the kind of bond: one to the solid)", "what_changes": "the surface and its site, and where an atom has unlike bonds the one that breaks", "here": "Si(111), with one H on each top Si atom; site 1; (*Si)₂SiF₂; bond to *Si (a back bond)"}, {"series": "A radical breaks one of a surface atom's bonds (the etchant: F; the surface: Si(111), with one H on each top Si atom; the site: 1; the atom's end groups at first: F; the atom that the radical attacks: the reacting one; the kind of bond: one to the solid; the earlier steps' gas: HF)", "what_changes": "the number of earlier steps on that atom", "here": "1, (*Si)₂SiF₂, bond to *Si (a back bond)"}, {"series": "A radical breaks one of a surface atom's bonds (the etchant: X; the surface: Si(111), with one H on each top Si atom; the site: 1; the bond: to *Si (a back bond); the atom's end groups: X₂; the atom's bonds to the solid: 2; the atom that the radical attacks: the reacting one; the earlier steps: 1 × HX)", "what_changes": "the halogen X", "here": "F"}], "method": {"slab": "The slab was cut from the bulk crystal, with 3 bilayers and an H-capped back. The lowest bilayer and its H are held. For this record DFT relaxed all but the 27 held atoms of the slab's 74 (Si₅₄H₁₈F₂), in a periodic cell of 11.53 by 11.53 Å at 120° (1.15 nm²) that is 25 Å high.", "dft": "Plane-wave PAW DFT, with a cutoff of 570 eV (around which the plane waves fade out), a 2×2 mesh of k-points shifted from Γ by 0.5 and 0.5 of a step, Gaussian smearing of 0.01 eV and a dipole correction. Each gas is one molecule in a box, at the same cutoff. Structures were converged on r²SCAN+rVV10's own forces, to 0.03 eV/Å unless a doubt says otherwise, by our optimiser, in which a learned potential only chooses the next point. Each energy is then a single point with a search for lower electronic states, magnetic ones included. The values in HSE06-D3(BJ), rev-vdW-DF2 and RPBE are such single points on r²SCAN+rVV10's structures, and not those methods' own minima or saddles. RPBE has no dispersion term, so can put a state that dispersion binds, as it does a large adsorbed molecule, far too high.", "search": "Paths were searched with the potential PET-MAD (PET-MAD-S 1.6, learned from r²SCAN without spin), with D3(BJ) added. From 2 choices of reacting atoms it relaxed 97 poses with the bonds half made, tried to climb from 3 of them to saddles, and drove the bonds from 10 other starts, and found 9 paths, repeats included. The lowest paths, if any, were then tried in DFT. A lower path, or another reaction altogether, may exist. Any barrier between the gas and the path's start wasn't searched for in DFT. Beside those counts, a second search from 23 new starts, with another learned potential, offered DFT two further paths. Paths that begin after some other reaction were refused. That was so for 1 of the first search's tries, so another reaction may come first. The lowest product was also sought by a second search, from new starts. Products with no other broken bond were also sought from every side of the bond. DFT's best path from those searches strayed from the named mechanism, with its top at -2.88 eV from the reactants apart in r²SCAN+rVV10. In a further try DFT led the etchant to the bond along 5 open lines, which PET-MAD had helped to choose. On a line, one of the etchant's atoms was held near points 0.2 Å apart while the rest relaxed roughly, and was then let go. Saddles were sought freely from the humps of any line that ended as asked. Of 5 starts, 5 gave the step's new bonds with no other change, and none took the etchant to another atom or bond. The path that is given came from that try.", "clusters": "A value “on a cluster” is the slab's in HSE06-D3(BJ), plus the named method's less HSE06-D3(BJ)'s on H12F3Si6, which is cut from each structure around the reacting atoms, with H on its 10 cut bonds. A gas is its own cluster. Those runs are the DFT code's, all-electron and scalar-relativistic, with the functionals in x2c-TZVPPall with added diffuse functions, and with no counterpoise correction. CCSD(T) is on restricted Hartree–Fock orbitals, with a frozen core and frozen natural orbitals, in x2c-TZVPPall, and MP2 adds the step to x2c-QZVPPall with diffuse functions, without extrapolating. Whatever the cluster leaves out, such as most of a molecule's binding by dispersion, stays the hybrid's. As a test of the cut, the change from r²SCAN+rVV10 to HSE06-D3(BJ) in the reaction energy differs by 0.01 eV between cluster and slab, or 0% of that value.", "zero_point_terms": "They are harmonic, from the vibrations of 11 atoms at and around the reacting bonds, with all the others held.", "warnings": "The optimiser's points go through the program's interface for dynamics, which can warn of a trajectory's energy whenever the search jumps to an unrelated structure. A real change of electronic state at a given structure shows against its single point, and is then listed as a doubt."}, "known_errors": ["For five abstractions of H from silanes and germane by H or Br atoms in the gas, whose measured activation energies are 0.03 to 0.22 eV, r²SCAN+rVV10 and HSE06-D3(BJ) gave no barrier, and CCSD(T) on r²SCAN+rVV10's paths was 67% too low, so all missed our mark. The highest step of one atom's removal didn't predict the measured activation energies of eight whole etches of Si and SiO₂, and missed our mark. Three of those, all by halogens or their atoms, had a stage for which no path to a stable product was found, and the other five were off by 0.8 eV on average (about 80%).", "In a random 44 steps with a whole barrier, a harder search from another seed moved that by a mean 0.04 eV (3%), and lowered no highest saddle by over 0.05 eV, but in two it found only a barrier 0.3 or 0.5 eV (5 or 48%) higher. Of eight with a partial or stray path, it lowered one by 1.05 eV (75% of those barriers' mean). Of 11 with no barrier, it gave a saddle in one. ", "Energies are electronic ones, extrapolated to no smearing, with no zero-point, thermal or entropy terms and no spin–orbit coupling. They hold for this slab and coverage, and the slab's size wasn't varied for this case.", "A surface that earlier steps prepared may not be in its lowest form. "], "doubts": ["Semilocal DFT spreads an unpaired electron too widely, which usually lowers a radical's barriers, and can remove them.", "Some of these results are doubtful; see the notes after them."], "reacting_bonds": {"mechanism_searched": "The radical binds to the reacting Si atom, and the bond parts. An attack on the bond's other atom is another step.", "site_and_mechanism": "directly", "bonds_to_form": ["Si46–F75"], "bonds_to_break": ["Si46–Si45"]}, "outcome": "No barrier was found along this path. DFT followed it to the reacted state. It starts 0.53 eV below the reactants apart, with the gas's nearest atom 3.0 Å from one of the surface's. The etchant was led in along one line, and was let go 2.2 Å from the atom at which it was aimed. From any point to a later one the energy rose by no more than 0.01 eV. A free etchant may well be drawn to another atom first.", "values": [{"quantity": "barrier from the path's start to its end", "definition": "No saddle was found, in r²SCAN+rVV10. The other methods didn't test that.", "eV": {"r²SCAN+rVV10": 0.0}}, {"quantity": "reaction energy", "definition": "The energy of the path's end less that of the reactants apart. It's negative where the step releases energy. The product is the minimum in which this path ends, and may not be the lowest.", "eV": {"r²SCAN+rVV10": -4.11, "CCSD(T) on a cluster": -4.01, "HSE06-D3(BJ)": -3.88, "rev-vdW-DF2": -4.17, "RPBE": -3.75, "ωB97M-V on a cluster": -4.0}, "agreement": "The slab's 3 methods with dispersion agree on the sign, and span 0.29 eV, or 7% of r²SCAN+rVV10's value. RPBE, without dispersion, has the same sign as r²SCAN+rVV10.", "zero_point_term_to_add_eV": {"r²SCAN+rVV10": 0.06}}], "notes": ["A separate search over sites and conformers found no product of this equation alone that lies more than 0.05 eV below this path's.", "rev-vdW-DF2's values are less sure, since the program warned of the path's end (changed spin)."], "states": {"about": "All of these are r²SCAN+rVV10's, unless a key names another method. An atom's number is its place in the cell, and a bonded neighbour is any atom within about 1.3 times the sum of the covalent radii, which at a saddle can be a mere contact. Energies count from the surface before the step, with any arriving gas far away. Stiff vibrations are the harmonic ones above 1300 cm⁻¹, of the atoms around the reacting bonds alone. Bader's charges are left out where their basins were doubtful, and on a slab with covalent bonds between like atoms, where their signs can mislead. Löwdin's are on another scale, and are too positive by the electrons that their orbitals miss, as their mean shows. Atoms' moments are Hirshfeld's. A slab's gap and edges are those of the whole thin slab at its k-points, surface states and underside included, so they aren't the material's own. Those points omit Γ, so they can overstate even the slab's gap, and serve only to compare states. The dipole is the whole cell's, and is positive where its positive end is on top.", "in_order": [{"state": "the surface before the step", "is": "a minimum", "lengths_Å": {"Si46–Si45": 2.36}, "stiff_vibrations_per_cm": [2154, 2172], "bonded_neighbours_Å": {"Si45": "Si48 2.34, Si54 2.35, Si46 2.36, Si30 2.38", "Si46": "F73 1.61, F72 1.62, Si45 2.36, Si43 2.36"}, "loewdin_charges_e": {"Si45": -0.06, "Si46": 1.19, "mean of all atoms": 0.04}, "gap_eV": {"r²SCAN+rVV10": 1.48, "HSE06-D3(BJ)": 1.9}, "band_edges_from_the_vacuum_eV": {"r²SCAN+rVV10": {"highest_filled": -5.38, "lowest_empty": -3.9}, "HSE06-D3(BJ)": {"highest_filled": -5.63, "lowest_empty": -3.73}}, "dipole_e_Å": -0.2}, {"state": "the arriving gas", "is": "an atom of F", "bonded_neighbours_Å": {"F75": "none"}, "loewdin_charges_e": {"F75": 0.0, "mean of all atoms": 0.0}, "moments_muB": {"molecule": 1.0, "F75": 1.0}}, {"state": "the path's start", "is": "no minimum, but the outer end of the line along which the etchant was led", "energy_eV": -0.53, "lengths_Å": {"Si46–F75": 3.77, "Si46–Si45": 2.36}}, {"state": "the path's end", "is": "a minimum", "energy_eV": -4.11, "lengths_Å": {"Si46–F75": 1.59, "Si46–Si45": 3.73}, "stiff_vibrations_per_cm": [2163, 2165], "bonded_neighbours_Å": {"Si45": "Si30 2.31, Si48 2.32, Si54 2.32", "Si46": "F72 1.59, F73 1.59, F75 1.59, Si43 2.35", "F75": "Si46 1.59"}, "loewdin_charges_e": {"Si45": 0.02, "Si46": 1.65, "F75": -0.47, "mean of all atoms": 0.04}, "moments_muB": {"cell": 1.0, "Si45": 0.51}, "gap_eV": {"r²SCAN+rVV10": 0.83, "HSE06-D3(BJ)": 1.15}, "dipole_e_Å": -0.24}]}, "structures": {"about": "Positions in Å of the reacting groups and the atoms that hold them, with the vacuum along +z. The minima and saddles are r²SCAN+rVV10's. The slab is periodic in its plane, so two bonded atoms may be printed a cell apart.", "the path's start": "Si30 3.84 2.25 11.49; Si43 1.84 5.53 13.85; Si45 3.79 2.15 13.87; Si46 3.29 4.11 15.08; Si48 5.74 1.07 14.60; Si54 1.86 1.01 14.56; F72 2.29 3.57 16.21; F73 4.41 4.80 15.99; F75 4.29 2.44 18.30", "the path's end": "Si30 3.85 2.21 11.37; Si43 1.81 5.56 13.96; Si45 3.79 2.15 13.68; Si46 2.97 5.01 15.93; Si48 5.71 1.17 14.53; Si54 1.87 1.14 14.51; F72 1.87 5.20 17.06; F73 4.12 6.02 16.36; F75 3.58 3.57 16.22"}, "notes_on_the_results": {"doubts": ["A lower electronic state turned up at the path's end, and was relaxed there. The path itself was followed in a higher one."]}, "run_times": ["r²SCAN+rVV10 relaxation, with the learned potential PET-MAD choosing the steps, 12 runs (72 to 75 atoms): 26 to 603 s each on 16 vCPUs (AMD EPYC, Intel Xeon).", "r²SCAN+rVV10 single point, with a search for lower electronic states, 17 runs (72 to 75 atoms): 39 to 772 s each on 16 vCPUs (AMD EPYC, Intel Xeon).", "search for the lowest product with the learned potential PET-MAD and D3(BJ), 2 runs (74 to 75 atoms): 104 to 143 s each on 16 vCPUs (AMD EPYC, Intel Xeon).", "r²SCAN+rVV10 relaxation of a molecule in the DFT code, with the learned potential PET-MAD choosing the steps, 2 runs (1 to 2 atoms): 11 to 19 s each on 8 vCPUs (AMD EPYC).", "r²SCAN+rVV10 single point of a molecule in the DFT code, with a search for lower electronic states, 2 runs (1 to 2 atoms): 17 to 22 s each on 8 vCPUs (AMD EPYC).", "relaxations with the learned potential PET-MAD and D3(BJ) (74 atoms): 138 s on 8 vCPUs (AMD EPYC).", "search for the step's paths with the learned potential PET-MAD and D3(BJ) (75 atoms): 461 s on 16 vCPUs (AMD EPYC).", "starts for a second search with the learned potential PET-MAD and D3(BJ) (75 atoms): 161 s on 8 vCPUs (AMD EPYC).", "searches for saddles and their ends with a learned potential, and not DFT (75 atoms): 153 s on one shared H100.", "single points on a second search's paths with the learned potential PET-MAD and D3(BJ) (75 atoms): 103 s on 4 vCPUs (AMD EPYC).", "r²SCAN+rVV10 search for saddles and their ends in the DFT code, with the learned potential PET-MAD choosing the steps (75 atoms): 4,797 s on 16 vCPUs (Intel Xeon).", "first guesses at the step's saddles with the learned potential PET-MAD and D3(BJ) (75 atoms): 145 s on 16 vCPUs (AMD EPYC).", "relaxations with a learned potential, and not DFT (75 atoms): 25 s on one shared H100.", "checks of the proposed structures with the learned potential PET-MAD and D3(BJ) (75 atoms): 16 s on 8 vCPUs (AMD EPYC).", "rev-vdW-DF2 single point of a molecule in the DFT code, with a search for lower electronic states (1 atoms): 17 s on 8 vCPUs (AMD EPYC).", "RPBE single point of a molecule in the DFT code, with a search for lower electronic states (1 atoms): 8 s on 8 vCPUs (AMD EPYC).", "HSE06-D3(BJ) single point of a molecule in the DFT code, with a search for lower electronic states (1 atoms): 10 s on 8 vCPUs (AMD EPYC).", "rev-vdW-DF2 single point, with a search for lower electronic states, 2 runs (74 to 75 atoms): 35 to 100 s each on 16 vCPUs (AMD EPYC).", "RPBE single point, with a search for lower electronic states, 2 runs (74 to 75 atoms): 24 to 70 s each on 16 vCPUs (AMD EPYC).", "HSE06-D3(BJ) single point, with a search for lower electronic states (74 atoms): 16 s on one H200.", "rev-vdW-DF2 single points on 3 structures in the DFT code, with a search for lower electronic states (75 atoms): 238 s on 16 vCPUs (Intel Xeon).", "RPBE single points on 3 structures in the DFT code, with a search for lower electronic states (75 atoms): 152 s on 16 vCPUs (AMD EPYC).", "HSE06-D3(BJ) single points on 3 structures in the DFT code, with a search for lower electronic states (75 atoms): 48 s on one H200.", "r²SCAN+rVV10 force constants by finite differences in the DFT code, 5 runs (74 to 75 atoms): 345 to 1,477 s each on 16 vCPUs (AMD EPYC).", "r²SCAN+rVV10 force constants by finite differences in the DFT code (1 atoms): 24 s on 8 vCPUs (AMD EPYC).", "search for open lines to the bond with the learned potential PET-MAD and D3(BJ) (75 atoms): 604 s on 16 vCPUs (AMD EPYC).", "r²SCAN+rVV10 search for a direct attack in the DFT code, with the learned potential PET-MAD choosing the steps, 5 runs (75 atoms): 1,006 to 1,656 s each on 16 vCPUs (AMD EPYC, Intel Xeon).", "search for an intact product with the learned potential PET-MAD and D3(BJ) (75 atoms): 308 s on 16 vCPUs (AMD EPYC).", "HSE06-D3(BJ) single point, with a search for lower electronic states (75 atoms): 340 s on 16 vCPUs (AMD EPYC).", "single points of a molecule or a capped cluster in HSE06-D3(BJ), ωB97M-V, r²SCAN+rVV10, in a triple-zeta basis, in the DFT code, 3 runs (1 to 21 atoms): 3 to 38 s each on 8 vCPUs (AMD EPYC, Intel Xeon).", "CCSD(T) of a molecule or a capped cluster in a triple-zeta basis, with MP2 in a quadruple-zeta one, in the DFT code, 2 runs (20 to 21 atoms): 96 to 378 s each on 16 vCPUs (AMD EPYC).", "CCSD(T) of a molecule or a capped cluster in a triple-zeta basis, with MP2 in a quadruple-zeta one, in the DFT code (1 atoms): 5 s on 8 vCPUs (AMD EPYC)."]}